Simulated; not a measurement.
{"formula": "Ti3SiC2", "space_group": "P6_3/mmc", "property": "sound speeds, the Debye temperature, and rough estimates of the thermal conductivity", "method": {"name": "Christoffel's equation for sound, starting from the crystal as relaxed in vdW-DF3-opt2", "program": "VASP 6.6.1", "run_in": "vdW-DF3-opt2", "by_quantity": ["Debye temperature, longitudinal speed of sound, transverse speed of sound: vdW-DF3-opt2, from the elastic constants"], "in_general": "The elastic constants, from strained cells in the ground state's own method, give the speeds and the Debye temperature. Cahill's model gives the conductivity of a glass, and Slack's formula a rough one for the crystal, with no scattering calculated and the anharmonicity guessed from Poisson's ratio. In our test on 51 measured crystals, with r²SCAN's elastic constants, Slack's was typically off by a factor of 2.6, either way. The ground state's own program gives the stresses. Our own scripts fit the elastic constants to them, and apply the published formulas."}, "structure": {"cell": {"a": 3.059, "c": 17.624}, "sites": [["Ti", "2a", 0, 0, 0], ["Ti", "4f", "1/3", "2/3", 0.135], ["Si", "2b", 0, 0, 0.25], ["C", "4f", "1/3", "2/3", 0.5723]], "relaxed_in": "vdW-DF3-opt2", "starting_structure": "a measured one from the Crystallography Open Database"}, "values": {"longitudinal_sound_speed_of_a_polycrystal_in_km/s": 9.18, "shear_sound_speed_of_a_polycrystal_in_km/s": 5.63, "Debye_mean_of_the_sound_speeds_in_km/s": 6.21, "highest_sound_speed_in_any_direction_in_km/s": 9.32, "lowest_sound_speed_in_any_direction_in_km/s": 5.35, "acoustic_impedance_of_a_polycrystal_in_MRayl": 41.8, "Debye_temperature_from_the_elastic_constants_in_K": 810, "least_lattice_thermal_conductivity_at_300_K_by_Cahill's_model_in_W/(m_K)": 1.51, "lattice_thermal_conductivity_at_300_K_by_Slack's_formula_in_W/(m_K)": null}, "notes_on_the_results": {"notes": ["Sound, from the elastic constants by VASP's vdW-DF3-opt2: in a polycrystal 9.18 km/s lengthwise and 5.63 in shear, from a bulk modulus of 191 GPa, a shear modulus of 144 GPa and a density of 4.55 g/cm³. Its acoustic impedance is 41.8 MRayl.", "The three waves' speeds in km/s are 9.07, 5.88 and 5.57 along a; 8.90, 5.88 and 5.88 along c. Over all directions they range from 5.35 to 9.32.", "Debye temperature: 810 K, from a mean speed of 6.21 km/s, which is over the single crystal's directions and weights the slowest waves most.", "Cahill's model gives 1.51 W/(m K) at 300 K for the conductivity that its lattice would have as a glass, which is roughly the least that it could have.", "In vdW-DF3-opt2 it is a metal, whose electrons carry and scatter heat, so Slack's estimate is left out."]}, "run_times": {"this_calculation": ["The learned potential PET-OMat, finite-difference Hessian to precondition DFT's relaxation, 4 runs (12 atoms): 10 to 11 s each on 4 vCPUs (Intel Xeon), summing to 43 s.", "VASP, vdW-DF3-opt2 relaxation in a fixed cell for the elastic constants, 4 runs (12 atoms, 1,444 k-points): from 7.3 min (2 steps) to 37 min (3 steps) on 16 vCPUs (Intel Xeon), summing to 83 min.", "Together these used 22 vCPU-hours."]}}